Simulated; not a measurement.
{"series": "Ions by the loss of Br from M(NtBu)Br2, in the gas", "what_changes": "the central atom, M", "about": "These values are gathered from the members' own records, and the series may have further members that aren't given here. A pair of members is compared in the methods that have both. The methods disagree on it if two put it in opposite orders, each by more than any stated margin, and it's otherwise too close to tell if one is within that margin. Signs are counted likewise. A percentage is null where the mean size is within the margin. Agreement between methods doesn't show that they're right.", "quantities": [{"quantity": "the threshold at 0 K of dissociative attachment, with the electron on what is lost, in eV", "methods_and_checks": ["A threshold is the least energy that an electron has to bring for the parts at rest, with no barrier or resonance calculated, and a negative one means that the step gives out energy. Single points in PySCF, in a triple-zeta basis with diffuse functions (quadruple zeta for CCSD(T)), on ωB97X-D3(BJ) structures, with a shared spin–orbit shift and, unless the value is vertical, zero-point energy. A member may never have been made. Each ion has the lowest form that any start reached. Other isomers weren't searched for, and may lie lower. Thresholds of attachment aren't checked against measurements."], "members": [{"member": "e⁻ + Nb(NtBu)Br2 → Nb(NtBu)Br + Br⁻", "ωB97M-V": 1.0, "PBE0-D3(BJ)": 1.01, "r²SCAN-D4": 1.04, "B2GP-PLYP-D3(BJ)": 1.2}, {"member": "e⁻ + Ta(NtBu)Br2 → Ta(NtBu)Br + Br⁻", "note": "The triplet of Ta(NtBu)Br lies too close to its singlet to be sure of its spin. In ωB97M-V, Ta(NtBu)Br is a mixture of spins (⟨S²⟩ is 0.59, against 0.00 for a pure singlet), and no energy is corrected for that.", "ωB97M-V": 1.31, "PBE0-D3(BJ)": 1.42, "r²SCAN-D4": 1.46, "B2GP-PLYP-D3(BJ)": 1.52}, {"member": "e⁻ + Mo(NtBu)Br2 → Mo(NtBu)Br + Br⁻", "ωB97M-V": 0.34, "PBE0-D3(BJ)": 0.37, "r²SCAN-D4": 0.37, "B2GP-PLYP-D3(BJ)": 0.55}], "agreement": {"margin": 0.05, "all methods": {"on_each_member's_sign": {"agree": 3, "disagree": 0}, "on_each_pair's_order": {"agree": 3, "disagree": 0}}, "PBE0-D3(BJ) against ωB97M-V": {"on_each_member's_sign": {"agree": 3, "disagree": 0}, "on_each_pair's_order": {"agree": 3, "disagree": 0}, "mean_difference": 0.05, "mean_absolute_difference_as_percent_of_the_mean_size": 5.7, "mean_absolute_difference_in_changes_between_members_as_percent_of_their_mean_size": 10.3}, "r²SCAN-D4 against ωB97M-V": {"on_each_member's_sign": {"agree": 3, "disagree": 0}, "on_each_pair's_order": {"agree": 3, "disagree": 0}, "mean_difference": 0.0733, "mean_absolute_difference_as_percent_of_the_mean_size": 8.3, "mean_absolute_difference_in_changes_between_members_as_percent_of_their_mean_size": 12.4}, "B2GP-PLYP-D3(BJ) against ωB97M-V": {"on_each_member's_sign": {"agree": 3, "disagree": 0}, "on_each_pair's_order": {"agree": 3, "disagree": 0}, "mean_difference": 0.207, "mean_absolute_difference_as_percent_of_the_mean_size": 23.4, "mean_absolute_difference_in_changes_between_members_as_percent_of_their_mean_size": 1.0}}}, {"quantity": "the threshold at 0 K of dissociative ionisation, in eV", "methods_and_checks": ["A threshold is the least energy that an electron has to bring for the parts at rest, with no barrier or resonance calculated, and a negative one means that the step gives out energy. Single points in PySCF, in a triple-zeta basis with diffuse functions (quadruple zeta for CCSD(T)), on ωB97X-D3(BJ) structures, with a shared spin–orbit shift and, unless the value is vertical, zero-point energy. A member may never have been made. Each ion has the lowest form that any start reached. Other isomers weren't searched for, and may lie lower. The check that follows covers only the members that are marked as within it. On 16 measured thresholds of dissociative ionisation (of halomethanes, three hydrides and three carbonyls), ωB97M-V is off by a mean of 0.25 eV (2.1%), which passes the limit of 3% that was set beforehand, as do its trends."], "members": [{"member": "e⁻ + Nb(NtBu)Br2 → Nb(NtBu)Br⁺ + Br + 2 e⁻", "ωB97M-V": 11.01, "PBE0-D3(BJ)": 11.02, "r²SCAN-D4": 11.09, "B2GP-PLYP-D3(BJ)": 11.06}, {"member": "e⁻ + Ta(NtBu)Br2 → Ta(NtBu)Br⁺ + Br + 2 e⁻", "ωB97M-V": 11.48, "PBE0-D3(BJ)": 11.43, "r²SCAN-D4": 11.53, "B2GP-PLYP-D3(BJ)": 11.44}, {"member": "e⁻ + Mo(NtBu)Br2 → Mo(NtBu)Br⁺ + Br + 2 e⁻", "note": "In the reference determinant of B2GP-PLYP-D3(BJ), Mo(NtBu)Br⁺ is a mixture of spins (⟨S²⟩ is 2.29, against 2.00 for a pure triplet), which makes B2GP-PLYP-D3(BJ) less sure.", "ωB97M-V": 10.83, "PBE0-D3(BJ)": 10.87, "r²SCAN-D4": 10.91, "B2GP-PLYP-D3(BJ)": 11.0}], "agreement": {"margin": 0.05, "all methods": {"on_each_member's_sign": {"agree": 3, "disagree": 0}, "on_each_pair's_order": {"agree": 3, "disagree": 0}}, "PBE0-D3(BJ) against ωB97M-V": {"on_each_member's_sign": {"agree": 3, "disagree": 0}, "on_each_pair's_order": {"agree": 3, "disagree": 0}, "mean_difference": 0.0, "mean_absolute_difference_as_percent_of_the_mean_size": 0.3, "mean_absolute_difference_in_changes_between_members_as_percent_of_their_mean_size": 13.8}, "r²SCAN-D4 against ωB97M-V": {"on_each_member's_sign": {"agree": 3, "disagree": 0}, "on_each_pair's_order": {"agree": 3, "disagree": 0}, "mean_difference": 0.07, "mean_absolute_difference_as_percent_of_the_mean_size": 0.6, "mean_absolute_difference_in_changes_between_members_as_percent_of_their_mean_size": 4.6}, "B2GP-PLYP-D3(BJ) against ωB97M-V": {"on_each_member's_sign": {"agree": 3, "disagree": 0}, "on_each_pair's_order": {"agree": 3, "disagree": 0}, "mean_difference": 0.06, "mean_absolute_difference_as_percent_of_the_mean_size": 0.8, "mean_absolute_difference_in_changes_between_members_as_percent_of_their_mean_size": 32.3}}}, {"quantity": "the threshold at 0 K of dissociative attachment, with the electron on what remains, in eV", "methods_and_checks": ["A threshold is the least energy that an electron has to bring for the parts at rest, with no barrier or resonance calculated, and a negative one means that the step gives out energy. Single points in PySCF, in a triple-zeta basis with diffuse functions (quadruple zeta for CCSD(T)), on ωB97X-D3(BJ) structures, with a shared spin–orbit shift and, unless the value is vertical, zero-point energy. A member may never have been made. Each ion has the lowest form that any start reached. Other isomers weren't searched for, and may lie lower. Thresholds of attachment aren't checked against measurements."], "members": [{"member": "e⁻ + Nb(NtBu)Br2 → Nb(NtBu)Br⁻ + Br", "ωB97M-V": 2.75, "PBE0-D3(BJ)": 2.77, "r²SCAN-D4": 2.87, "B2GP-PLYP-D3(BJ)": 3.07}, {"member": "e⁻ + Ta(NtBu)Br2 → Ta(NtBu)Br⁻ + Br", "note": "The spin–orbit shift, which is only rough for a transition metal's ions, is 0.33 eV for this value.", "ωB97M-V": 2.72, "PBE0-D3(BJ)": 3.06, "r²SCAN-D4": 3.17, "B2GP-PLYP-D3(BJ)": 3.01}, {"member": "e⁻ + Mo(NtBu)Br2 → Mo(NtBu)Br⁻ + Br", "note": "In the reference determinant of B2GP-PLYP-D3(BJ), Mo(NtBu)Br⁻ is a mixture of spins (⟨S²⟩ is 2.18, against 2.00 for a pure triplet), which makes B2GP-PLYP-D3(BJ) less sure.", "ωB97M-V": 2.16, "PBE0-D3(BJ)": 2.59, "r²SCAN-D4": 2.77, "B2GP-PLYP-D3(BJ)": 2.42}], "agreement": {"margin": 0.05, "all methods": {"on_each_member's_sign": {"agree": 3, "disagree": 0}, "on_each_pair's_order": {"agree": 2, "disagree": 1}}, "PBE0-D3(BJ) against ωB97M-V": {"on_each_member's_sign": {"agree": 3, "disagree": 0}, "on_each_pair's_order": {"agree": 2, "disagree": 0, "too_close_to_tell": 1}, "mean_difference": 0.263, "mean_absolute_difference_as_percent_of_the_mean_size": 10.4, "mean_absolute_difference_in_changes_between_members_as_percent_of_their_mean_size": 69.5}, "r²SCAN-D4 against ωB97M-V": {"on_each_member's_sign": {"agree": 3, "disagree": 0}, "on_each_pair's_order": {"agree": 2, "disagree": 0, "too_close_to_tell": 1}, "mean_difference": 0.393, "mean_absolute_difference_as_percent_of_the_mean_size": 15.5, "mean_absolute_difference_in_changes_between_members_as_percent_of_their_mean_size": 83.1}, "B2GP-PLYP-D3(BJ) against ωB97M-V": {"on_each_member's_sign": {"agree": 3, "disagree": 0}, "on_each_pair's_order": {"agree": 2, "disagree": 0, "too_close_to_tell": 1}, "mean_difference": 0.29, "mean_absolute_difference_as_percent_of_the_mean_size": 11.4, "mean_absolute_difference_in_changes_between_members_as_percent_of_their_mean_size": 10.2}}}]}